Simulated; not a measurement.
{"formula": "KMgCl3", "space_group": "Pm-3m", "property": "band gap under pressure", "method": {"name": "r²SCAN, from cells of slightly less and more volume with the shape and atoms relaxed, at 0 K", "program": "dft", "known_error": "In our tests of r²SCAN on nine mostly stiff crystals without moments, the gap's dE/d ln V was on average 1.0 eV from the measured one and its dE/dP 7 meV per GPa, though a soft crystal's error per GPa can be many times that."}, "notes": ["The remaining notes are on the crystal's structure and ground state.", "The gap of a halide in r²SCAN is typically 25 to 35% too narrow, by our tests."], "caution": "The crystal's structure or ground state is in some doubt; see the notes after the results.", "structure": {"cell": {"a": 4.967}, "sites": [["K", "1a", 0, 0, 0], ["Mg", "1b", 0.5, 0.5, 0.5], ["Cl", "3c", 0, 0.5, 0.5]], "relaxed_in": "r²SCAN", "starting_structure": "a calculated one from the Materials Cloud three-dimensional crystals database, as copied in the data set Massive Atomic Diversity"}, "values": {"gap_slope_with_pressure_meV_per_GPa": 143, "gap_slope_with_log_volume_eV": -5.14, "least_direct_gap_slope_with_log_volume_eV": -5.53, "hydrostatic_bulk_modulus_GPa": 35.9}, "ground_state": {"method": "r²SCAN", "program": "dft", "energy_above_hull_meV_per_atom": 21, "band_gap_eV": 5.28, "magnetic_order": "none"}, "notes_on_the_results": {"notes": ["With 2% less and more volume (steps of 0.02 in ln V), and the shape and atoms relaxed, the pressure changes by +0.75 and −0.69 GPa, which is a bulk modulus of 35.9 GPa.", "The r²SCAN gap changes by +102 meV when squeezed and by −104 meV when stretched, so dE/d ln V is −5.14 eV and dE/dP is 143.3 meV per GPa.", "The least direct gap changes by +109 meV when squeezed and by −112 meV when stretched, so its dE/d ln V is −5.53 eV and its dE/dP is 154.2 meV per GPa.", "The remaining notes are on the crystal's structure and ground state.", "The crystal lies 21 meV per atom above another structure of this formula, one from Alexandria in space group Pnma."]}, "run_times": {"this_property": ["r²SCAN relaxation in a fixed cell, 3 runs (5 atoms, 500 k-points, 1 step): 6 to 11 s each on 4 vCPUs (Intel Xeon), summing to 25 s.", "r²SCAN single point with band energies, 3 runs (5 atoms, 5×5×5 k-mesh): from 6 s (bands at 20 k-points) to 9 s (bands at 15 k-points) on 4 vCPUs (Intel Xeon), summing to 21 s.", "Together these used 3.1 vCPU-minutes."]}}